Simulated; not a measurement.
{"formula": "Tb6RhBr10", "space_group": "P-1", "property": "orbital make-up of the electronic states", "method": {"name": "r²SCAN+rVV10, with Löwdin's projections of the states", "program": "our DFT code", "known_error": "In our tests on 61 crystals, our DFT code and VASP agreed within 0.05 eV on a centre and 1 point on a share nine times in ten, but another choice of orbitals often changes a share by 10 to 60% of itself, and typically moves a centre by 0.1 eV, or by 0.3 for an early metal's d and 0.7 for a metal's p."}, "notes": ["Our DFT code projects the states on free atoms' orbitals, made orthogonal by Löwdin's method, and our own script averages over energy, so counts and shares are approximate.", "A shell's centre is the mean energy of the middle 80% of its filled states, over all its element's atoms, and its marks are the means around their 10% and 90% points. Its count includes its share of the bonds, so a formally empty shell has one too.", "Energies are from the valence-band top, and states are counted down to −12 eV, or −17 for Tb 5d and Br 4p. A shell may have gaps between its marks, so its centre is a mean and needn't be a level. Weight in a distant band can pull a mark far out, and the centre too.", "The shares of the highest filled and the lowest empty state are means over any states that are degenerate with them. Those within 0.3 eV can differ, since a flatter band nearby can outweigh that state.", "The rest of the states lies in shells that aren't named, such as most elements' outer s, or in no orbital, as between the atoms. Most metals' empty p shells aren't projected on, so their neighbours' counts and shares take in part of that weight.", "The d shell of Tb is wide enough to take in part of the neighbours' states, so its weight in the filled states can be too high.", "These states are calculated without spin–orbit coupling, which would split Br 4p.", "The remaining notes are on the crystal's structure and ground state.", "Tb is calculated as trivalent, with its 4f electrons held in the core, so their moment and levels are left out. Its PAW file is pslibrary's, regenerated with an added f projector that was set by agreement with VASP.", "r²SCAN+rVV10 can choose the wrong magnetic order, or give one to a crystal that really has none."], "caution": "The crystal's structure or ground state is in some doubt; see the notes after the results.", "values": {"filled_shells": {"Tb 5d": {"electrons_per_atom": 1.8, "centre_eV": -3.37, "lower_mark_eV": -6.2, "upper_mark_eV": -0.3}, "Rh 4d": {"electrons_per_atom": 8.1, "centre_eV": -3.22, "lower_mark_eV": -3.5, "upper_mark_eV": -3.0}, "Br 4p": {"electrons_per_atom": 5.4, "centre_eV": -5.27, "lower_mark_eV": -6.4, "upper_mark_eV": -4.2}}, "shares_within_0.3_eV_of_the_valence_band_top_percent": {"Tb 5d": 73, "Br 4p": 8, "the rest": 18}, "shares_within_0.3_eV_of_the_conduction_band_bottom_percent": {"Tb 5d": 74, "Br 4p": 8, "the rest": 17}, "shares_of_the_highest_filled_state_percent": {"Tb 5d": 72, "Br 4p": 9, "the rest": 19}, "shares_of_the_lowest_empty_state_percent": {"Tb 5d": 74, "Br 4p": 8, "the rest": 18}, "other_spins_edge_below_the_valence_band_top_eV": 0.06, "other_spins_edge_above_the_conduction_band_bottom_eV": 0.6, "top_and_bottom_have_opposite_spins": false}, "structure": {"cell": {"a": 7.252, "b": 8.997, "c": 9.107, "alpha": 108.92, "beta": 97.31, "gamma": 106.16}, "sites": [["Tb", "2i", 0.0263, 0.7013, 0.9079], ["Tb", "2i", 0.1248, 0.0439, 0.7459], ["Tb", "2i", 0.3749, 0.144, 0.1848], ["Rh", "1a", 0, 0, 0], ["Br", "2i", 0.0897, 0.3719, 0.821], ["Br", "2i", 0.1978, 0.7291, 0.639], ["Br", "2i", 0.2677, 0.0877, 0.4642], ["Br", "2i", 0.3676, 0.47, 0.2782], ["Br", "2i", 0.4483, 0.817, 0.0874]], "relaxed_in": "r²SCAN+rVV10", "starting_structure": "a calculated one from the Materials Project"}, "ground_state": {"method": "r²SCAN+rVV10", "program": "our DFT code", "energy_above_hull_meV_per_atom": 0, "magnetic_order_without_4f_moments": "ferromagnetic", "kind_of_order_is_decided_in_this_method": false}, "notes_on_the_results": {"notes": ["The remaining notes are on the crystal's structure and ground state.", "The magnetic order is undecided, since no order with opposed spins was tried.", "In r²SCAN+rVV10, a gap as narrow as this crystal's is often half the real one, or less."]}, "run_times": {"this_property": ["Our DFT code, r²SCAN+rVV10 single point with density of states (17 atoms, 80 k-points, 392-point k-mesh for the density of states, spin-polarised): 3.3 min on 16 vCPUs (AMD EPYC)."]}}